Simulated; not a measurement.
{"formula": "Ag4TeS", "space_group": "Imma", "property": "orbital make-up of the electronic states", "method": {"name": "r²SCAN, with Löwdin's projections of the states", "program": "our DFT code", "known_error": "In our tests on 61 crystals, our DFT code and VASP agreed within 0.05 eV on a centre and 1 point on a share nine times in ten, but another choice of orbitals often changes a share by 10 to 60% of itself, and typically moves a centre by 0.1 eV, or by 0.3 for an early metal's d and 0.7 for a metal's p."}, "notes": ["Our DFT code projects the states on free atoms' orbitals, made orthogonal by Löwdin's method, and our own script averages over energy, so counts and shares are approximate.", "A shell's centre is the mean energy of the middle 80% of its filled states, over all its element's atoms, and its marks are the means around their 10% and 90% points. Its count includes its share of the bonds, so a formally empty shell has one too.", "Energies are from the Fermi level, and states are counted down to −12 eV, or −17 for Te 5s, Te 5p and S 3p. A shell may have gaps between its marks, so its centre is a mean and needn't be a level. Weight in a distant band can pull a mark far out, and the centre too.", "Densities of states are of both spins, and are converged to about 5%, except beside narrow peaks and in dips. Those at the Fermi level are averaged over about 0.1 eV, so beside a steep edge they take in its tail.", "The rest of the states lies in shells that aren't named, such as most elements' outer s, or in no orbital, as between the atoms. Most metals' empty p shells aren't projected on, so their neighbours' counts and shares take in part of that weight.", "These states are calculated without spin–orbit coupling, which would split Te 5p.", "The remaining notes are on the crystal's structure and ground state.", "r²SCAN puts Cu's and Ag's filled d levels too high, so such a compound's gap is typically 0.6 to 1.1 eV too narrow, and can close."], "values": {"filled_shells": {"Ag 4d": {"electrons_per_atom": 9.9, "centre_eV": -4.29, "lower_mark_eV": -5.5, "upper_mark_eV": -2.9}, "Te 5s": {"electrons_per_atom": 1.8, "centre_eV": -11.91, "lower_mark_eV": -12.1, "upper_mark_eV": -7.5}, "Te 5p": {"electrons_per_atom": 4.8, "centre_eV": -3.28, "lower_mark_eV": -5.7, "upper_mark_eV": -0.8}, "S 3p": {"electrons_per_atom": 5.0, "centre_eV": -3.88, "lower_mark_eV": -6.1, "upper_mark_eV": -1.0}}, "states_at_the_fermi_level_per_eV_per_atom": 0.012, "mean_states_per_eV_per_atom_in_ranges_from_the_fermi_level": {"−1.5 to 0 eV": 0.4, "−0.3 to 0 eV": 0.05, "0 to 0.3 eV": 0.01, "0 to 1.5 eV": 0.12}, "shares_at_the_fermi_level_percent": {"Te 5p": 39, "S 3p": 30, "Ag 4d": 24, "Te 5s": 1, "the rest": 6}, "states_at_the_fermi_level_per_eV_per_atom_of_its_element": {"Ag 4d": 0.004, "Te 5s": 0.001, "Te 5p": 0.029, "S 3p": 0.023}}, "structure": {"cell": {"a": 6.335, "b": 6.827, "c": 12.325}, "sites": [["Ag", "8f", 0.2357, 0, 0], ["Ag", "8g", 0.25, 0.0371, 0.25], ["Te", "4e", 0, 0.25, 0.6309], ["S", "4e", 0, 0.25, 0.1199]], "relaxed_in": "r²SCAN", "starting_structure": "a calculated one from the Alexandria database"}, "ground_state": {"method": "r²SCAN", "program": "our DFT code", "energy_above_hull_meV_per_atom": 53, "magnetic_order": "none"}, "notes_on_the_results": {"notes": ["Within 1.5 eV of the Fermi level the density of states, per eV and atom and averaged over about 0.1 eV, is highest (0.68) at −1.40 eV. Within 1.5 eV of the Fermi level it is lowest (0.007) at +0.05 eV."]}, "run_times": {"this_property": ["Our DFT code, r²SCAN single point with density of states (12 atoms, 7×7×7 k-mesh, 12×12×12 k-mesh for the density of states): 40 s on 16 vCPUs (AMD EPYC)."]}}